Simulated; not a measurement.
{"formula": "YNiCuSn2", "space_group": "I-4m2", "property": "Mössbauer parameters", "of": {"nucleus": "119Sn"}, "method": {"name": "r²SCAN", "program": "dft", "known_error": "In our tests its isomer shifts missed 27 measured ones by 0.12 mm/s on average, and its splittings were typically a quarter off, and too large for tin(II)."}, "notes": ["The parameters are for atoms at rest. Velocities are for the γ ray of 23.87 keV. The splitting has the sign of eQVzz, for the excited level's tabulated quadrupole moment Q of −132 mb (Stone, IAEA, INDC(NDS)-0833, 2021).", "The isomer shift is against CaSnO₃ or SnO₂, from the density at the nucleus by a straight line that is fitted to the measured shifts of 27 sites. How well it ranks similar crystals hasn't been tested.", "Spin–orbit coupling is left out, which can move the gradients at and beside Sn. In our tests it moved some heavy elements' by next to nothing, and Bi's in Bi₂Se₃ by over half."], "values": {"sites": {"Sn": {"isomer_shift_mm_per_s": 1.68, "quadrupole_splitting_mm_per_s": -0.91, "Vzz_1e21_V_per_m2": 10.7, "asymmetry": 0.42, "Vzz_axis": "along c (towards a neighbouring Sn)"}}}, "structure": {"cell": {"a": 4.305, "c": 10.767}, "sites": [["Y", "2a", 0, 0, 0], ["Ni", "2c", 0, 0.5, 0.25], ["Cu", "2d", 0, 0.5, 0.75], ["Sn", "4e", 0, 0, 0.3705]], "relaxed_in": "r²SCAN", "starting_structure": "a guess, made by putting other elements into a known structure and scaling its cell"}, "ground_state": {"method": "r²SCAN", "program": "dft", "energy_above_hull_meV_per_atom": 102, "magnetic_order": "none"}, "notes_on_the_results": {"notes": ["By Löwdin's projections, Sn's valence shell holds 1.40 s and 3.22 p electrons, of which the p orbital along the axis of Vzz holds 0.95 electrons, and the two across it 1.14 each on average. These counts move charge from anions to cations, so they compare only between sites with like neighbours, and to about 0.03 electron. In our tests an imbalance of under 0.2 electron followed the gradient poorly. In a few test crystals an s electron was worth about +3.6 mm/s of shift, and a p electron −0.4."]}, "run_times": {"this_property": ["r²SCAN single point with electric field gradients, 2 runs (5 atoms): 29 s (1,944 k-points) and 50 s (4,000 k-points) on 4 vCPUs (AMD EPYC).", "r²SCAN single point (5 atoms, 864 k-points): 27 s on 4 vCPUs (AMD EPYC).", "Together these used 7.1 vCPU-minutes."]}}